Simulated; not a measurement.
{"material": "amorphous Zn₅₂In₂₉Si₁₉ oxide", "nominal_atomic_percent": {"In": 12.42, "O": 57.17, "Si": 8.14, "Zn": 22.27}, "how_its_cells_were_made": "The learned potential PET-MAD-S 1.6 cooled 6 melts of about 98 atoms (starting temperature 3500 to 3900 K) at 78 to 85 K/ps, with its pressure corrected to DFT's, to 45% of their starting temperature, and then to 300 K in a few ps. VASP, in r²SCAN+rVV10 without spin, then relaxed each glass's atoms and volume at 0 K. Springs kept the hot anions from pairing. So fast a quench leaves more disorder than a real glass has, and the composition may really crystallise or unmix.", "cells": 6, "density": {"method": "The volume that VASP's r²SCAN+rVV10 gave after the learned potential's quench.", "known_error": "It was 4% from the measured density (root mean square) in 45 oxide glasses and dense films.", "g_per_cm3": 5.37}, "thermal_conductivity": {"method": "Calculated by the harmonic theory of Allen and Feldman, in r²SCAN+rVV10 without spin, by our plane-wave PAW DFT code. That relaxed each cell's atoms again at its volume, to 0.003 eV/Å, and found its force constants by perturbation theory, at 500 eV and Γ. They were interpolated to 4×4×4 wavevectors, with the long-ranged forces of the Born charges. A mode's diffusivity sums its couplings to the others by the heat flux, and we gave that sum's delta function a Gaussian's standard deviation of 1.1 meV, which is four spacings of the lower half of the modes. The modes have Bose–Einstein statistics, and the structure is frozen at every temperature. Anharmonicity, the long free paths of sound waves, any electrons' heat and a film's interfaces are left out.", "known_error": "It usually reads low, and it failed its check on films. For about 55 bulk oxide glasses at room temperature, it gave a median 0.8 of the measured value, and 0.65 to 1.1 for eight in ten. About a quarter of those were measured as diffusivities, which we multiplied by our own heat capacities. For 19 oxide and nitride films the median was 0.8 too, but that range was 0.5 to 1.6, and it predicted the changes between one laboratory's films no better than assuming none. In–Zn and In–Ga–Zn oxides read 0.45 to 0.75, and no oxide of Hf or Zr could be checked. Other temperatures are nearly unchecked, and the cold values can be much lower still, as Si₃N₄'s was at 100 K.", "numerical_tests": "In tests on three to fourteen oxide cells each, other k-points, a higher cutoff or HSE06 moved the value at 300 K by under 2%. Twice the atoms moved Al₂O₃'s by 2%, and SiO₂'s by −1 ± 8%. VASP's force constants, with our own sum, agreed within 3% in two cells.", "at_300_k_w_per_m_k": 0.678, "its_standard_error_over_the_cells": 0.005, "by_cell_at_300_k_w_per_m_k": {"1": 0.662, "2": 0.681, "3": 0.696, "4": 0.685, "5": 0.674, "6": 0.673}, "thermal_diffusivity_at_300_k_mm2_per_s": 0.271, "by_temperature_w_per_m_k": {"100 K": 0.412, "150 K": 0.523, "200 K": 0.595, "250 K": 0.644, "300 K": 0.678, "400 K": 0.721, "500 K": 0.745, "600 K": 0.759}}, "minimum_thermal_conductivity": {"method": "Cahill and Pohl's formula, for comparison, with the speeds of sound from Voigt's averages of VASP's r²SCAN+rVV10 elastic constants. For those a learned potential proposed how the ions follow a strain.", "known_error": "For about 75 oxides and nitrides, the value at 300 K was a median 1.0 times the measured one, and 0.7 to 1.6 for eight in ten. Such cells' Young's moduli average about a fifth under the measured ones, so the speeds are probably a tenth low.", "longitudinal_and_transverse_speeds_km_per_s": [4.96, 2.53], "at_300_k_w_per_m_k": 0.93, "at_high_temperature_w_per_m_k": 1.0}, "thermodynamics": {"method": "Our harmonic sums over the same r²SCAN+rVV10 modes of our DFT code, at constant volume.", "known_error": "They weren't checked against measurements. They leave out anharmonicity, expansion, the glass transition and the configurational entropy.", "heat_capacity_j_per_g_k": {"100 K": 0.214, "150 K": 0.305, "200 K": 0.375, "250 K": 0.427, "300 K": 0.466, "400 K": 0.518, "500 K": 0.549, "600 K": 0.568}, "vibrational_entropy_at_300_k_j_per_k_and_mole_of_atoms": 21.2, "zero_point_energy_mev_per_atom": 69.2}, "vibrations": {"method": "Our sums over the same harmonic r²SCAN+rVV10 modes and Allen–Feldman diffusivities of our DFT code, with the cells pooled. A participation ratio is 1 where all atoms share a mode's energy equally.", "known_error": "They weren't checked against measurements. In four cells of various glasses, VASP's wavenumbers agreed within about 5 cm⁻¹ (root mean square). So small a cell describes the lowest band poorly, and overstates a localised mode's participation ratio.", "columns": ["per cent of the modes", "their mean diffusivity in mm²/s", "per cent of the conductivity at 300 K", "their mean participation ratio at Γ", "per cent of the infrared intensity at Γ, by the Born charges of every cell"], "by_wavenumber_per_cm": {"0 to 100": [11.6, 0.487, 27.5, 0.27, 1.3], "100 to 200": [21.6, 0.352, 35.8, 0.35, 6.1], "200 to 300": [14.4, 0.218, 13.8, 0.36, 10.3], "300 to 400": [11.7, 0.164, 7.5, 0.27, 12.7], "400 to 500": [12.2, 0.18, 7.4, 0.25, 19.2], "500 to 600": [11.7, 0.17, 5.7, 0.22, 12.3], "600 to 700": [6.1, 0.086, 1.3, 0.09, 5.7], "700 to 800": [0.6, 0.022, 0.0, 0.04, 1.3], "800 to 900": [4.4, 0.056, 0.3, 0.07, 11.5], "900 to 1000": [4.4, 0.104, 0.5, 0.08, 15.0], "1000 to 1100": [1.2, 0.143, 0.2, 0.05, 4.1], "1100 to 1200": [0.1, 0.022, 0.0, 0.02, 0.5]}}, "dielectric_response": {"method": "Perturbation theory in r²SCAN+rVV10 by our DFT code, on a shifted 2×2×2 mesh, with the ions' part from the harmonic modes at Γ. One soft mode can dominate that part in a cell, so these are medians over every cell.", "known_error": "These weren't themselves checked against measurements. In 356 oxide cells both constants were a median 2% above those of a method in VASP, whose static constant erred by about 25% against measured oxides. That one was 1.6 to 1.8 times too high for five of nine films with much La or Zr, and only 0.4 to 0.6 of the four highest measured constants, those of Nb₂O₅, SrTa₂O₆, LaLuO₃ and a bismuth borate.", "electronic_dielectric_constant": 3.77, "static_dielectric_constant": 12.3, "mean_born_charges_e": {"In": 3.2, "O": -1.97, "Si": 3.19, "Zn": 2.1}}, "run_times": ["r²SCAN+rVV10 relaxation, perturbation theory with a field and Allen–Feldman sums in our DFT code, 6 runs (96 to 98 atoms): 481 to 648 s each on 16 vCPUs (AMD EPYC)."]}